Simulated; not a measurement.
{"material": "Hf0.5Zr0.5O2 with Al on 6.25% of the cation sites, compensating vacancies on 1.56% of the O sites and uncompensated vacancies on 3.12% of the O sites, stress-free", "series": ["Hf0.5Zr0.5O2 with 2 Al on cation sites, 1 anion vacancy and n uncompensated anion vacancies, in a cell of 32 formula units, stress-free: the number n changes", "Fluorite oxides with 2 Al on cation sites, 1 anion vacancy and 2 uncompensated anion vacancies, in a cell of 32 formula units, stress-free: the host changes", "Hf0.5Zr0.5O2 with 2 X on cation sites, 1 anion vacancy and 2 uncompensated anion vacancies, in a cell of 32 formula units, stress-free: the element X changes"], "method": "Plane-wave PAW DFT in our DFT code, with static nuclei, in a neutral periodic cell of 32 formula units, Hf15Zr15Al2O61. Structures were searched with the learned potential PET-MAD, which also proposed the steps, and relaxed on r²SCAN+rVV10's forces at the k-point (¼, ¼, ¼). Values in r²SCAN, PBEsol and LDA are each relaxed again in that functional, on its own lattice, and HSE06's are single points on the r²SCAN+rVV10 structures. Energies, gaps and charges are taken on four k-points that include Γ, after a search for lower electronic states, which also tries spin in the main method, and in the others if the gap is narrow. A gap is between the last filled and the first empty level there, a defect's included. The smooth cutoff is centred at 570 eV, or 510 eV in HSE06. The cell's edges are free and its angles held. The polar phase's long axis is a, its polar and spacer layers alternate along b, and its polar axis is c. Space groups are those of the pure oxides. The starting state was tested for a plateau by relaxing its atoms further, towards 0.001 eV/Å, and then its cell if they moved, and any fall of over 0.5 meV per formula unit was kept. The reversed states and any minimum on a route weren't tested so. The cations are in one fixed quasi-random arrangement. Coordinations are Hoppe's effective ones, with their weighted bond lengths. The dopants' and vacancies' sites aren't searched again in the reversed state, so it can differ in energy. Uniform reversal is a climbing elastic band on which the rows of anions along c are held in step, as is the ions' net shift along a and b. The atoms are otherwise free. A barrier is its top over the starting state. That top wasn't tested for a second unstable direction, so a lower way may lie beside it. The polarisation is half the charge that a reversal moves along c, by Berry phases. Those phases, and the images' and the reversed state's energies, are at (¼, ¼, ¼). The steepest slope is the field along c at which the band's own path would run downhill throughout. Nothing is relaxed in a field, so it only estimates the intrinsic coercive field. Real films switch by nuclei and moving walls, at lower fields.", "known_errors": ["The checks against measurements give mean differences, for r²SCAN+rVV10 unless another method is named. Our marks were set beforehand. A value's is in brackets, and changes between compositions or stresses have to be within 50% of their size, with 80% going the right way.", "The polarisation by the tetragonal route, against spontaneous ones inferred from Y-doped HfO2 films: 12% off on 3 values (mark 20%). This met our marks.", "That polarisation, against √3 times the remanent one of (111) HfO2 films with Ce, Y or Zr: 2.1 times as large on 5 values (mark 20%); the changes are 46% off; 2 of 2 go the right way. This missed our marks. A remanent value counts only the part of a film that is polar and switches.", "The steepest slope of a uniform reversal's energy against its polarisation, on the route where it's least, against the coercive fields along c of (111) HfO2 films with Ce, Y or Zr: 7.7 times as large on 5 values (mark 50%). This missed our marks. Films switch by nuclei and moving walls.", "Barriers have no measured values. Other dopants weren't checked, nor the effects of vacancies or strain.", "VASP's r²SCAN+rVV10 differs by 4% on 22 barriers (of 74 meV per formula unit on average).", "In undoped crystals, on 24 barriers (of 106 meV per formula unit on average), the differences from the RPA are 5% for r²SCAN+rVV10, 7% for r²SCAN, 5% for PBEsol, 9% for LDA and 12% for HSE06.", "The free path is searched twice, the second time harder, and the lower sound one is kept. ", "Our DFT code warns that the Berry phases' mesh is coarse, but 2×2×4 k-points changed 15 polarisations by 0.3% at most.", "Another quasi-random arrangement of the dopants changed 48 uniform barriers by 11% on average, and 37 meV per formula unit at most."], "doubts": ["Some of these results are doubtful; see the notes after them."], "starting_state": {"r²SCAN+rVV10": {"a_b_c_A": [5.218, 5.01, 5.033], "volume_per_cation_site_A3": 32.89, "by_element": {"Al": {"coordination": 5.0, "bond_A": 1.905, "bader_charge_e": 2.59}, "Hf": {"coordination": 6.4, "bond_A": 2.125, "bader_charge_e": 2.68}, "Zr": {"coordination": 6.4, "bond_A": 2.137, "bader_charge_e": 2.57}, "O": {"coordination": 3.3, "bond_A": 2.113, "bader_charge_e": -1.38}}, "mean_anion_shifts_from_fluorite_A": {"tetragonal_along_a": 0.349, "polar_along_c": 0.263, "antipolar_along_c": 0.26}}, "gap_eV": {"r²SCAN+rVV10": 1.56, "HSE06": 2.21}}, "uniform_reversal": {"by the tetragonal structure": {"motion": "The threefold oxygens go back through their fluorite sites, and the same layers end polar.", "barrier_meV_per_formula_unit": {"r²SCAN+rVV10": 67.3, "r²SCAN": 64.1, "PBEsol": 64.7, "LDA": 68.8, "HSE06": 63.5}, "polarisation_uC_per_cm2": {"r²SCAN+rVV10": 51.1, "r²SCAN": 48.2, "PBEsol": 51.9, "LDA": 54.2}, "steepest_slope_as_a_field_there_and_back_MV_per_cm": {"r²SCAN+rVV10": [19.8, 14.2], "r²SCAN": [20.1, 10.4], "PBEsol": [11.3, 4.2], "LDA": [11.0, 4.5]}, "reversed_state's_energy_meV_per_formula_unit": {"r²SCAN+rVV10": 58.4, "r²SCAN": 56.0, "PBEsol": 54.8, "LDA": 59.0}, "r²SCAN+rVV10": {"tetragonal_minimum": "yes", "anions'_mean_travel_against_the_cations_A": 0.521, "effective_charge_of_an_anion_over_that_travel_e": -2.11, "images": {"charge_switched_uC_per_cm2": [0.0, 2.8, 8.0, 14.7, 19.9, 24.8, 25.2, 29.4, 41.0, 43.8, 47.5, 49.2, 54.7, 61.1, 69.4, 78.2, 84.3, 90.0, 96.2, 102.1], "energy_meV_per_formula_unit": [0.0, 1.6, 11.0, 27.8, 45.4, 47.0, 47.0, 33.9, 28.5, 32.3, 33.5, 29.5, 31.4, 39.5, 53.8, 65.0, 67.3, 65.6, 60.8, 58.4], "largest_force_left_eV_per_A": 0.08}}, "top": {"r²SCAN+rVV10": {"a_b_c_A": [5.221, 5.046, 5.042], "volume_per_cation_site_A3": 33.2, "by_element": {"Al": {"coordination": 4.4, "bond_A": 1.878, "bader_charge_e": 2.59}, "Hf": {"coordination": 6.2, "bond_A": 2.112, "bader_charge_e": 2.72}, "Zr": {"coordination": 6.0, "bond_A": 2.136, "bader_charge_e": 2.54}, "O": {"coordination": 3.1, "bond_A": 2.103, "bader_charge_e": -1.38}}, "mean_anion_shifts_from_fluorite_A": {"tetragonal_along_a": 0.329, "polar_along_c": -0.158, "antipolar_along_c": -0.149}}, "gap_eV": {"r²SCAN+rVV10": 1.2, "HSE06": 1.78}}}, "with the layers changing roles": {"motion": "The spacer layers turn polar as the polar ones turn into spacers. Halfway is the Pbcn structure, or the tetragonal one where the antipolar shift vanishes.", "barrier_meV_per_formula_unit": null, "polarisation_uC_per_cm2": {"r²SCAN+rVV10": 45.3, "r²SCAN": 42.8, "PBEsol": 46.9, "LDA": 49.4}, "reversed_state's_energy_meV_per_formula_unit": {"r²SCAN+rVV10": 51.7, "r²SCAN": 48.7, "PBEsol": 47.8, "LDA": 51.6}, "no_field": "In r²SCAN+rVV10, r²SCAN, PBEsol and LDA the band takes another way, or is too irregular for one.", "antipolar_shift_near_halfway_A": {"r²SCAN+rVV10": 0.03, "r²SCAN": 0.05, "PBEsol": 0.03, "LDA": 0.03}, "r²SCAN+rVV10": {"anions'_mean_travel_against_the_cations_A": 0.484, "effective_charge_of_an_anion_over_that_travel_e": -2.02, "images": {"charge_switched_uC_per_cm2": [0.0, 2.7, 4.5, 8.3, 12.7, 16.3, 23.2, 32.1, 44.5, 68.4, 82.0, 88.9, 90.7], "energy_meV_per_formula_unit": [0.0, 1.5, 3.6, 11.1, 26.9, 40.9, 43.8, 43.9, 41.3, 72.0, 65.8, 71.3, 51.7], "largest_force_left_eV_per_A": 1.55}}, "top": {"r²SCAN+rVV10": {"a_b_c_A": [5.214, 5.041, 5.043], "volume_per_cation_site_A3": 33.14, "by_element": {"Al": {"coordination": 4.8, "bond_A": 1.886, "bader_charge_e": 2.59}, "Hf": {"coordination": 6.2, "bond_A": 2.119, "bader_charge_e": 2.68}, "Zr": {"coordination": 6.0, "bond_A": 2.133, "bader_charge_e": 2.58}, "O": {"coordination": 3.1, "bond_A": 2.104, "bader_charge_e": -1.38}}, "mean_anion_shifts_from_fluorite_A": {"tetragonal_along_a": 0.312, "polar_along_c": -0.096, "antipolar_along_c": 0.106}}, "gap_eV": {"r²SCAN+rVV10": 0.53, "HSE06": 1.03}}}, "across the cation planes": {"motion": "The threefold oxygens go on through a plane of cations, by the Pbcm structure. That moves charge the opposite way to the other two routes.", "barrier_meV_per_formula_unit": {"r²SCAN+rVV10": 142.5, "r²SCAN": 154.6, "PBEsol": 138.6, "LDA": 133.3, "HSE06": 169.9}, "polarisation_uC_per_cm2": {"r²SCAN+rVV10": 70.9, "r²SCAN": 72.7, "PBEsol": 69.6, "LDA": 69.2}, "steepest_slope_as_a_field_there_and_back_MV_per_cm": {"r²SCAN+rVV10": [18.2, 13.8], "r²SCAN": [18.4, 14.6], "PBEsol": [18.0, 14.0], "LDA": [18.3, 14.7]}, "reversed_state's_energy_meV_per_formula_unit": {"r²SCAN+rVV10": 38.1, "r²SCAN": 34.5, "PBEsol": 34.1, "LDA": 37.2}, "r²SCAN+rVV10": {"anions'_mean_travel_against_the_cations_A": 0.754, "effective_charge_of_an_anion_over_that_travel_e": -2.03, "images": {"charge_switched_uC_per_cm2": [0.0, 7.8, 17.5, 31.4, 49.1, 70.2, 90.4, 108.1, 122.9, 134.1, 141.8], "energy_meV_per_formula_unit": [0.0, 12.2, 45.7, 91.9, 130.0, 142.4, 132.6, 110.6, 73.7, 45.7, 38.1], "largest_force_left_eV_per_A": 0.06}}, "top": {"r²SCAN+rVV10": {"a_b_c_A": [5.25, 4.954, 4.945], "volume_per_cation_site_A3": 32.15, "by_element": {"Al": {"coordination": 4.8, "bond_A": 1.891, "bader_charge_e": 2.58}, "Hf": {"coordination": 6.2, "bond_A": 2.123, "bader_charge_e": 2.67}, "Zr": {"coordination": 6.0, "bond_A": 2.127, "bader_charge_e": 2.56}, "O": {"coordination": 3.1, "bond_A": 2.095, "bader_charge_e": -1.37}}, "mean_anion_shifts_from_fluorite_A": {"tetragonal_along_a": 0.387, "polar_along_c": 0.627, "antipolar_along_c": 0.632}}, "gap_eV": {"r²SCAN+rVV10": 1.19, "HSE06": 1.72}}}}, "easiest_uniform_route": {"r²SCAN+rVV10": "by the tetragonal structure", "r²SCAN": "by the tetragonal structure", "PBEsol": "by the tetragonal structure", "LDA": "by the tetragonal structure", "HSE06": "by the tetragonal structure"}, "lowest_free_path_found": {"no_result": "PET-MAD would relax an uncompensated vacancy as a charged one, so it searched for a free path with those filled. "}, "changes": {"from": "Hf0.5Zr0.5O2 with Al on 6.25% of the cation sites and compensating vacancies on 1.56% of the O sites, stress-free", "the barrier to uniform reversal by the tetragonal structure, in meV per formula unit": {"r²SCAN+rVV10": 18.1, "r²SCAN": 18.3, "PBEsol": 18.8, "LDA": 20.7, "HSE06": 18.8, "methods_agree_on_the_sign": "yes"}, "the barrier to uniform reversal across the cation planes, in meV per formula unit": {"r²SCAN+rVV10": 1.1, "r²SCAN": -0.1, "PBEsol": -1.7, "LDA": -2.7, "HSE06": -0.9, "methods_agree_on_the_sign": "too close to tell"}, "the polarisation that reverses by the tetragonal structure, in μC/cm²": {"r²SCAN+rVV10": 8.0, "r²SCAN": 7.6, "PBEsol": 7.5, "LDA": 7.2, "methods_agree_on_the_sign": "yes"}, "the polarisation that reverses across the cation planes, in μC/cm²": {"r²SCAN+rVV10": -1.9, "r²SCAN": -1.7, "PBEsol": -2.0, "LDA": -2.1, "methods_agree_on_the_sign": "yes"}}, "r²SCAN+rVV10_structure_at_the_top_by_the_tetragonal_structure": {"cell_A": [[10.442, 0.0, 0.0], [0.0, 10.092, 0.0], [0.0, 0.0, 10.084]], "fractional_positions": {"Al": "0.9791 0.9941 0.0270; 0.2450 0.5129 0.2696", "Hf": "0.9949 0.0104 0.5289; 0.0126 0.2379 0.7855; 0.9918 0.5061 0.5253; 0.0128 0.7493 0.2712; 0.2389 0.2603 0.5170; 0.2386 0.7427 0.5228; 0.5157 0.2355 0.2868; 0.5137 0.2439 0.7733; 0.4991 0.4815 0.0180; 0.4857 0.4991 0.5258; 0.5155 0.7443 0.2876; 0.7625 0.0054 0.7808; 0.7389 0.2377 0.0321; 0.7431 0.2401 0.5285; 0.7306 0.7395 0.0320", "Zr": "0.0135 0.2465 0.2683; 0.9886 0.5080 0.0263; 0.0030 0.7533 0.7771; 0.2603 0.0050 0.2785; 0.2473 0.0057 0.7853; 0.2499 0.2530 0.0313; 0.2522 0.5054 0.7795; 0.2350 0.7613 0.0109; 0.4883 0.9999 0.0268; 0.4824 0.0048 0.5375; 0.5078 0.7434 0.7772; 0.7698 0.0010 0.2776; 0.7622 0.5019 0.2804; 0.7616 0.5046 0.7764; 0.7419 0.7413 0.5312", "O": "0.1633 0.1376 0.1693; 0.1088 0.1262 0.4085; 0.1418 0.1224 0.6568; 0.1007 0.1019 0.9191; 0.0837 0.3600 0.1115; 0.1761 0.3754 0.3635; 0.0816 0.3565 0.6198; 0.1665 0.3511 0.8682; 0.1496 0.6232 0.1597; 0.1023 0.6274 0.4069; 0.1419 0.6148 0.6518; 0.1044 0.6245 0.9030; 0.0790 0.8728 0.1138; 0.1661 0.8621 0.3745; 0.0872 0.8618 0.6281; 0.4016 0.1432 0.1439; 0.3592 0.1299 0.4081; 0.3897 0.1336 0.6690; 0.3382 0.4380 0.1329; 0.4234 0.3713 0.3909; 0.3345 0.3962 0.6308; 0.4054 0.3643 0.8877; 0.3529 0.6266 0.3663; 0.3896 0.6409 0.6406; 0.3597 0.6246 0.9120; 0.3346 0.8875 0.1288; 0.4217 0.8903 0.3756; 0.3272 0.8966 0.6187; 0.3970 0.8840 0.8761; 0.6481 0.1000 0.1495; 0.6127 0.1024 0.4046; 0.6436 0.1129 0.6538; 0.5992 0.1152 0.9009; 0.5804 0.3379 0.1219; 0.6769 0.3427 0.3638; 0.5848 0.3538 0.6191; 0.6601 0.3639 0.8816; 0.6252 0.6005 0.1524; 0.6084 0.6057 0.4054; 0.6397 0.6129 0.6531; 0.6049 0.6139 0.9004; 0.5703 0.8366 0.1181; 0.6729 0.8429 0.3635; 0.5829 0.8538 0.6231; 0.6630 0.8600 0.8770; 0.9066 0.1227 0.1400; 0.8625 0.1406 0.3969; 0.8932 0.1382 0.6484; 0.8491 0.1510 0.8903; 0.8326 0.3884 0.1214; 0.9256 0.4012 0.3657; 0.8287 0.3983 0.6138; 0.9222 0.4030 0.8643; 0.8868 0.6364 0.1477; 0.8570 0.6399 0.3958; 0.8923 0.6371 0.6462; 0.8518 0.6452 0.8965; 0.8293 0.8895 0.1158; 0.9233 0.8975 0.3741; 0.8353 0.8936 0.6272; 0.9275 0.9109 0.8742"}}, "notes_on_the_results": {"doubts": ["A force of 1.02 eV/Å is left in the top of the route with the layers changing roles, so its energy isn't given.", "In r²SCAN, the top of the route with the layers changing roles didn't settle, so it has no value there.", "In r²SCAN the band with the layers changing roles settled on another way than in r²SCAN+rVV10, so its top isn't counted as this route's barrier.", "In images of the route with the layers changing roles, our DFT code warned of changed_order."]}, "run_times": ["tighter r²SCAN+rVV10 relaxations of the phases in our DFT code, 4 runs (93 atoms): 260 to 435 s each on 8 vCPUs (Intel Xeon).", "one route's r²SCAN+rVV10 relaxations and elastic bands in our DFT code, with starts and steps from PET-MAD, 4 runs (93 atoms): 2,332 to 9,493 s each on 8 vCPUs (AMD EPYC).", "a search for paths with PET-MAD, and its r²SCAN+rVV10 saddles in our DFT code, 2 runs (93 atoms): 1,828 to 2,141 s each on 16 vCPUs (AMD EPYC).", "r²SCAN+rVV10 single points in our DFT code, with a search for lower electronic states and Bader charges (93 atoms): 1,742 s on 16 vCPUs (AMD EPYC).", "the phases, bands and saddle relaxed again in r²SCAN, in our DFT code, with steps from PET-MAD (93 atoms): 13,345 s on 8 vCPUs (AMD EPYC).", "tighter r²SCAN relaxations of the phases in our DFT code (93 atoms): 546 s on 8 vCPUs (AMD EPYC).", "r²SCAN single points in our DFT code, with a search for lower electronic states (93 atoms): 915 s on 16 vCPUs (Intel Xeon).", "the phases, bands and saddle relaxed again in PBEsol, in our DFT code, with steps from PET-MAD (93 atoms): 8,607 s on 8 vCPUs (AMD EPYC).", "tighter PBEsol relaxations of the phases in our DFT code (93 atoms): 986 s on 8 vCPUs (Intel Xeon).", "PBEsol single points in our DFT code, with a search for lower electronic states (93 atoms): 139 s on 16 vCPUs (AMD EPYC).", "the phases, bands and saddle relaxed again in LDA, in our DFT code, with steps from PET-MAD (93 atoms): 7,029 s on 8 vCPUs (AMD EPYC).", "tighter LDA relaxations of the phases in our DFT code (93 atoms): 542 s on 8 vCPUs (Intel Xeon).", "LDA single points in our DFT code, with a search for lower electronic states (93 atoms): 166 s on 16 vCPUs (AMD EPYC).", "HSE06 single points in our DFT code, with a search for lower electronic states (93 atoms): 266 s on one H200.", "r²SCAN+rVV10 single points in our DFT code, with a search for lower electronic states and Berry phases (93 atoms): 3,270 s on 16 vCPUs (AMD EPYC).", "r²SCAN single points in our DFT code, with a search for lower electronic states and Berry phases (93 atoms): 5,555 s on 16 vCPUs (Intel Xeon).", "PBEsol single points in our DFT code, with a search for lower electronic states and Berry phases (93 atoms): 816 s on 16 vCPUs (AMD EPYC).", "LDA single points in our DFT code, with a search for lower electronic states and Berry phases (93 atoms): 501 s on 16 vCPUs (AMD EPYC)."]}